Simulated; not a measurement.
{"material": "Ce(001) on MoSi₂(001) (molybdenum disilicide structure)", "family": "metal films on ceramics with which they would react", "design": {"metal": "Ce(001)", "substrate": "MoSi2(001)"}, "method": "The DFT code. r²SCAN+rVV10 with PAW at 450 eV, with spin where the film is Fe, Co, Ni or Cr. A film of four planes (six for Ga, Sb and Bi) is strained to share a cell with the ceramic's slab, usually of up to 140 atoms. PET-MAD picks the best of 16 placings, and DFT relaxes the ceramic's upper half and the film's two nearest planes, with the rest of the film rigid. Barriers use the bulk's HSE06 band edges. Each material's crystal, surface energy and band edges were calculated once beforehand, and aren't among a design's timed runs.", "check_against_measurements": {"summary": "This method failed its check. On 45 pairs that would react, changes in the work of adhesion were 1.3 J/m² from those of liquid drops, mostly read at second hand, where 0.45 was allowed and predicting none gives 0.94. Under half of the large changes had the right sign. The drops' works were divided by 0.78, for temperature. A real drop lies on the products of its reaction, while this film lies on the unreacted crystal. The angle was not scored, and the height and any barrier are unchecked.", "properties": {}}, "no_result": "A structure did not settle.", "run_times": ["search of a film's placings with PET-MAD (126 atoms): 149 s on 16 vCPUs (AMD EPYC).", "r²SCAN+rVV10 relaxation of a slab, 8 runs (36 to 126 atoms): 1,318 to 7,438 s each on 16 vCPUs (AMD EPYC, Intel Xeon).", "r²SCAN+rVV10 relaxation of a slab (90 atoms): 62 s on 16 vCPUs (AMD EPYC)."]}